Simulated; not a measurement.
{"formula": "NbS2", "space_group": "P6_3/mmc", "property": "orbital make-up of the electronic states", "method": {"name": "r²SCAN+rVV10, with Löwdin's projections of the states", "program": "our DFT code", "known_error": "In our tests on 61 crystals, our DFT code and VASP agreed within 0.05 eV on a centre and 1 point on a share nine times in ten, but another choice of orbitals often changes a share by 10 to 60% of itself, and typically moves a centre by 0.1 eV, or by 0.3 for an early metal's d and 0.7 for a metal's p."}, "notes": ["Our DFT code projects the states on free atoms' orbitals, made orthogonal by Löwdin's method, and our own script averages over energy, so counts and shares are approximate.", "A shell's centre is the mean energy of the middle 80% of its filled states, over all its element's atoms, and its marks are the means around their 10% and 90% points. Its count includes its share of the bonds, so a formally empty shell has one too.", "Energies are from the valence-band top, and states are counted down to −17 eV. A shell may have gaps between its marks, so its centre is a mean and needn't be a level. Weight in a distant band can pull a mark far out, and the centre too.", "The shares of the highest filled and the lowest empty state are means over any states that are degenerate with them. Those within 0.3 eV can differ, since a flatter band nearby can outweigh that state.", "The rest of the states lies in shells that aren't named, such as most elements' outer s, or in no orbital, as between the atoms. Most metals' empty p shells aren't projected on, so their neighbours' counts and shares take in part of that weight.", "The remaining notes are on the crystal's structure and ground state.", "r²SCAN+rVV10 can choose the wrong magnetic order, or give one to a crystal that really has none."], "caution": "The crystal's structure or ground state is in some doubt; see the notes after the results.", "structure": {"cell": {"a": 3.34, "c": 12.139}, "sites": [["Nb", "2b", 0, 0, 0.25], ["S", "4f", "1/3", "2/3", 0.1216]], "relaxed_in": "r²SCAN+rVV10", "starting_structure": "a calculated one from the Materials Project"}, "values": {"filled_shells": {"Nb 4d": {"electrons_per_atom": 4.0, "centre_eV": null, "lower_mark_eV": null, "upper_mark_eV": -0.4}, "S 3p": {"electrons_per_atom": 4.4, "centre_eV": -3.0, "lower_mark_eV": -5.0, "upper_mark_eV": -1.1}}, "shares_within_0.3_eV_of_the_valence_band_top_percent": {"Nb 4d": 66, "S 3p": 29, "the rest": 5}, "shares_within_0.3_eV_of_the_conduction_band_bottom_percent": {"Nb 4d": 77, "S 3p": 18, "the rest": 5}, "shares_of_the_highest_filled_state_percent": {"Nb 4d": 68, "S 3p": 26, "the rest": 6}, "shares_of_the_lowest_empty_state_percent": {"Nb 4d": 78, "S 3p": 17, "the rest": 5}}, "ground_state": {"method": "r²SCAN+rVV10", "program": "our DFT code", "energy_above_hull_meV_per_atom": 0, "magnetic_order": "antiferromagnetic"}, "notes_on_the_results": {"notes": ["Part of Nb 4d lies far down, among the s bands, which pull its lower mark down to −9.1 eV, and can pull its centre too, which comes out at −3.14 eV, so neither is given as a value.", "The remaining notes are on the crystal's structure and ground state.", "In its magnetic order, a distortion shifts atoms by up to 0.02 Å, which is averaged out in the structure that is given.", "Calculated moments can open a gap as narrow as this crystal's in one that is really a metal, as r²SCAN's do in TaSe₂, though a real gap may also be wider."]}, "run_times": {"this_property": ["Our DFT code, r²SCAN+rVV10 single point with density of states (24 atoms, 81 k-points, 425-point k-mesh for the density of states, spin-polarised): 88 s on 16 vCPUs (AMD EPYC)."]}}